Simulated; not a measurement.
{"formula": "Na2Ca3B5O8(SO4)2(OH)2Cl", "space_group": "C2/c", "property": "point defect", "of": {"defect": "Si on B's site", "site": ["B", "8f", 0.1658, 0.0137, 0.8175]}, "method": {"name": "r²SCAN supercell at one k-point, searched from several starting structures in PBEsol, corrected for its size, and set against HSE06's band edges", "program": "VASP 6.6.1, with our DFT code for the band edges and the permittivity, and pydefect 0.10.1 for the correction"}, "notes": ["The remaining notes are on the crystal's structure and ground state.", "The gap in r²SCAN is typically 20 to 30% too narrow, by our tests."], "caution": "Some of these results are doubtful; see the notes after them.", "structure": {"cell": {"a": 10.088, "b": 7.825, "c": 18.704, "beta": 92.82}, "sites": [["Na", "8f", 0.157, 0.2775, 0.0764], ["Ca", "4e", 0, 0.3928, 0.25], ["Ca", "8f", 0.0879, 0.2595, 0.5975], ["H", "8f", 0.1523, 0.0551, 0.423], ["B", "4e", 0, 0.8067, 0.25], ["B", "8f", 0.1658, 0.0137, 0.8175], ["B", "8f", 0.2397, 0.2694, 0.7496], ["S", "8f", 0.1376, 0.477, 0.4223], ["Cl", "4a", 0, 0, 0], ["O", "8f", 0.0128, 0.4548, 0.3759], ["O", "8f", 0.0397, 0.1017, 0.8151], ["O", "8f", 0.1105, 0.3114, 0.7297], ["O", "8f", 0.1352, 0.345, 0.9499], ["O", "8f", 0.1383, 0.3542, 0.4809], ["O", "8f", 0.154, 0.1425, 0.2725], ["O", "8f", 0.22, 0.0338, 0.3891], ["O", "8f", 0.2291, 0.3709, 0.2096], ["O", "8f", 0.2471, 0.0446, 0.6223]], "relaxed_in": "r²SCAN", "starting_structure": "a calculated one from the Materials Project"}, "values": {"host_band_gap_eV": 7.51, "stable_charges": [1, -1], "transition_levels": [{"charges": "+1/-1", "above_valence_band_eV": 5.62, "below_conduction_band_eV": 1.89}], "formation_energy_with_fermi_level_at_valence_band_top_eV": {"+1": -2.18, "0": 3.88, "-1": 9.05}, "formation_energy_with_fermi_level_in_mid_gap_eV": 1.57, "growth_for_these_energies": {"favours_the_defect": "most", "chemical_potentials_from_elements_at_0_K_eV": {"Si": -5.4, "B": -3.77}, "in_equilibrium_with": ["H₂ gas at 1000 K and 1 bar", "solid NaCl from the Materials Project", "solid CaSO₄ from the Materials Project", "solid CaB₃O₅(OH) from the Materials Project", "solid Na₂Ca(SO₄)₂ from the Materials Project", "solid CaSi₂B₂O₈ from the Materials Project"]}, "capture_of_a_carrier": {"charge_before": -1, "captures": "hole", "zero_phonon_line_eV": 5.17, "relaxation_energy_eV": 2.36, "mean_phonon_energy_meV": 69, "huang_rhys_factor": null, "classical_barrier_to_nonradiative_capture_eV": 0.84, "emission_peak_if_radiative_eV": 2.81, "emission_width_at_300_K_eV": 1.02}}, "ground_state": {"method": "r²SCAN", "program": "our DFT code", "energy_above_hull_meV_per_atom": 0, "magnetic_order": "none"}, "notes_on_the_results": {"notes": ["Charges from +1 to −1 were calculated, in a supercell of 198 atoms whose images lie 10.1 Å apart. There, at one mean-value k-point, away from Γ, VASP relaxed 14 defect structures with PBEsol, and then, with r²SCAN, the best at each charge that the defect held. A relaxation stops, often at its first step in the second functional, once it is predicted to gain under 4 meV more in the first or 8 meV in the second, and that gain is counted. One that runs out of steps may have up to 50 meV left. The size correction (after Kumagai and Oba) uses a static permittivity of 6.8 to 7.9 by axis. Of three sites it is on the one that is lowest at a charge of +1, by 0.24 and 1.43 eV in PBEsol. Its other charges were started only there, and on another site its levels may differ.", "Aligned by the mean electrostatic potential, HSE06's valence-band top lies 0.85 eV below r²SCAN's, and its conduction-band bottom 0.30 eV above r²SCAN's, whose gap is 6.36 eV with the supercell's settings. Unless it is said below, a deep level stays put while those edges move, so its depth changes by that edge's shift.", "The level (+1/−1) takes more than one electron at once (negative U), and there the charge 0 lies 0.45 eV higher.", "At a charge of +1, it has 4 O at 1.60 to 1.64 Å, where B had 4 O at 1.45 to 1.50 Å. At a charge of −1, it has 3 O at 1.68 to 1.75 Å, where B had 4 O at 1.45 to 1.50 Å (of which 1 O is now 3.10 Å away), and lies 1.3 Å off the site.", "At a charge of −1 the defect can capture a hole from the valence-band top, which frees 5.17 eV. The atoms then move, by 7.5 amu^½ Å in mass-weighted distance, and give 2.36 eV to phonons, so the emission peaks at 2.81 eV. Of that relaxation, 0.33 eV is the correction for the cell's size, mostly for the ions' polarisation beyond it. The motion and its forces are only those within the cell. By the forces that set off that motion, the phonons' mean energy is 69 meV, and so the Huang–Rhys factor is 34. That makes the band 0.95 eV wide at half its height in the cold, and 1.02 eV at 300 K. The two states' parabolas cross 0.84 eV up, which is the classical barrier to capture without light. Any error in HSE06's gap passes into these energies. This capture is at the level (0/−1), 5.17 eV above the valence-band top and 2.34 eV below the conduction-band bottom. That isn't among the levels above, since the state at a charge of 0 misses being stable by 0.45 eV where it comes nearest. In that state, with one unpaired electron and 61% of the atoms' spin on one Si and one O, it has 4 O at 1.67 to 1.77 Å, where B had 4 O at 1.45 to 1.50 Å, and lies 0.5 Å off the site. Stiff modes rule the phonons' mean energy, and far softer ones the atoms' motion, so that Huang–Rhys factor can't be trusted. The hole is taken from its band's edge, though by this method it first traps itself in this crystal, by 1.17 eV, which would lower the zero-phonon line by as much. In our tests in GaN, this method's emission peaks were 0.15 to 0.9 eV too low.", "Cl₂, H₂ and O₂ are taken as no richer than at 1000 K and 1 bar, and all else is at 0 K. With the Fermi level less than 2.18 eV above the valence-band top its energy is below zero, so it would form until it had pushed the Fermi level back.", "Only the nearest neighbours are listed, so longer bonds may be left out. HSE06 often makes so wide a gap too narrow, by a few tenths of an eV or, in the widest, by over 2 eV, so levels may lie further from one edge or both than is given, and one just inside the true gap may be missed. The edges' error also passes into the formation energies of charged states, and of those with a shallow or localised carrier."], "on_the_method": {"known_error": "Twenty donors' levels were 0.15 eV from measured ones on average, but the seven deeper than 0.1 eV were 0.4 off and the worst 1.4; formation energies were 0.5 eV off for Schottky and Frenkel pairs, nearly all in halides, and a like calculation of neutral oxygen vacancies was 0.8 eV off."}}, "run_times": {"this_property": ["Our DFT code, r²SCAN single point (66 atoms, 16 k-points): 10 s on 16 vCPUs (AMD EPYC).", "Our DFT code, HSE06 single point with band energies (66 atoms, 9 k-points, bands at 1 k-point): 3.3 min on 16 vCPUs (AMD EPYC).", "Our DFT code, r²SCAN single point with band energies (66 atoms, 30 k-points, bands at 4 k-points): 13 s on 16 vCPUs (AMD EPYC).", "Our DFT code, r²SCAN DFPT Γ-point phonons, permittivity and Born charges with their ground state (66 atoms, 16 k-points, further k-points of its own for the field's response): 4.1 min on 16 vCPUs (AMD EPYC).", "pydefect, finite-size charge corrections, 15 runs: 2 to 5 s each on 4 vCPUs (AMD EPYC), summing to 51 s.", "Its runs, timed or not, include those on the perfect crystal, and any on an element, but not those behind its hull of competing phases."]}}